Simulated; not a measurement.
{"formula": "Ba6TeSe2S3", "space_group": "C2/m", "property": "refractive index and optical absorption", "method": {"name": "r²SCAN+rVV10 by independent particles, moved to HSE06's gap, without excitons, local fields, phonons or spin–orbit coupling", "program": "dft", "known_error": "In our tests on 54 crystals with direct gaps over 1.2 eV, it missed the refractive index measured below the gap by 3% on average, while Abbe numbers were about a quarter too high, and absorption near the edge was often only half the measured."}, "notes": ["If p, d or f levels of Te form a band edge, spin–orbit coupling mixes them, which can brighten a weak or forbidden transition, though not one that parity forbids, and can shrink the spread between polarisations.", "The onsets share the error of HSE06's gap. In our tests on 150 semiconductors to which it gave 1 to 4 eV, HSE06 missed the measured gap by 0.3 eV on average, and was up to about 1 eV too narrow in ionic ones.", "Coordinates of k are in the reciprocal axes of the conventional cell.", "The remaining notes are on the crystal's structure and ground state.", "The gap in r²SCAN+rVV10 is typically 20 to 30% too narrow, by our tests.", "With spin–orbit coupling a gap in r²SCAN+rVV10 is usually too narrow, so it needn't be nearer the real one than the gap without."], "caution": "Some of these results are doubtful; see the notes after them.", "structure": {"cell": {"a": 20.253, "b": 4.64, "c": 9.302, "beta": 103.38}, "sites": [["Ba", "4i", 0.1656, 0, 0.5872], ["Ba", "4i", 0.1725, 0, 0.0817], ["Ba", "4i", 0.4982, 0, 0.266], ["Te", "2a", 0, 0, 0], ["Se", "4i", 0.3328, 0, 0.6653], ["S", "2c", 0, 0, 0.5], ["S", "4i", 0.3337, 0, 0.1686]], "relaxed_in": "r²SCAN+rVV10", "starting_structure": "a calculated one from the Alexandria database"}, "values": {"refractive_index_at_long_wavelengths": 2.19, "electronic_permittivity": 4.79, "refractive_index_at_589_nm": 2.33, "birefringence_at_long_wavelengths": 0.004, "birefringence_at_589_nm": 0.007, "abbe_number": null, "onset_of_direct_absorption_at_1_per_μm_eV": 2.88, "onset_above_band_gap_eV": 0.36, "onset_of_direct_absorption_at_10_per_μm_eV": 3.19, "direct_absorption_at_589_nm_per_μm": 0, "efficiency_of_an_ideal_solar_cell_0.5_μm_thick_by_direct_absorption_percent": 7.2}, "ground_state": {"method": "r²SCAN+rVV10", "program": "dft", "energy_above_hull_meV_per_atom": 21, "magnetic_order": "none"}, "notes_on_the_results": {"notes": ["Every transition is moved up by 0.48 eV, which makes the least direct gap 2.56 eV, as in HSE06. The band gap in HSE06 is 2.52 eV, and without phonons nothing is absorbed between the two.", "The transition across r²SCAN+rVV10's least direct gap, at the zone-boundary point k = (1, 0, 0), is weak: its Kane energy 2|p|²/m is 0.34 eV, as a mean over polarisations. The first transition at that point whose mean Kane energy is 1 eV or more lies 0.45 eV higher.", "Direct absorption that is under 1 per μm, but can still matter in a thick piece, begins at the least direct gap of 2.56 eV.", "Some polarisation reaches 1 per μm at 2.62 eV, and at 2.95 eV all of them do, a spread of 0.33 eV. The first polarisation lies along b and the last at 28° from a, 90° apart.", "Up to 10 eV, the mean ε₂, smoothed, has a peak of 7.3 at 6.7 eV.", "The mean index rises by 0.1461 from 656 to 486 nm, for an Abbe number of 9.1, which doesn't count, since the crystal absorbs at or near those wavelengths.", "Sunlight (AM1.5G) offers 5.9 mA/cm² above the band gap of 2.52 eV, of which a film 500 nm thick on a mirror, with no reflection at its front, absorbs 3.5. With only the radiative loss of a perfect absorber with that gap, a film's efficiency would be 7.2%.", "Spin–orbit coupling, which is left out, narrows the least direct gap by 0.14 eV, and may move the onsets by as much."]}, "run_times": {"this_property": ["HSE06 single point with band energies (12 atoms, 30 k-points, bands at 4 k-points): 29 s on 16 vCPUs (AMD EPYC).", "r²SCAN+rVV10 single point with independent-particle optics, 2 runs (12 atoms, 36 k-points): 53 s (1 k-point for the optics, 55 empty bands) and 18 min (103 empty bands) on 4 vCPUs (AMD EPYC).", "Together these used 82 vCPU-minutes."]}}